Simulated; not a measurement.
{"formula": "CdO2", "space_group": "Pa-3", "property": "Seebeck coefficient against doping and temperature", "of": {"carriers": "holes"}, "method": {"name": "Boltzmann equation at a constant relaxation time, on HSE06's bands with spin–orbit coupling, as our own script fitted them to its levels and r²SCAN's", "program": "The DFT code and BoltzTraP2 26.3.1", "known_error": "In our only tests with gaps over 1 eV in r²SCAN, on three oxides and TiCoSb, whose gaps reach 2.2 eV, it fell short of all 14 measured coefficients, typically by a third."}, "notes": ["BoltzTraP2 interpolated the bands from 82 k-points that symmetry leaves distinct, and misses further points near the edges by about 2 meV.", "Each mass is that of one parabolic band with as many holes and the same conductivity or Seebeck coefficient.", "While one sign of carrier conducts, the coefficient depends on how the relaxation time changes with energy, and not on its length. The second set of values has scattering in proportion to the density of states, which in doped crystals missed measurements by more, nearly always falling short, and sometimes had the wrong sign.", "Doping only moves the Fermi level in the static crystal's bands, which is crude at 10²¹ per cm³. Phonon drag and polarons are left out, and whether the crystal can be so doped or so heated isn't calculated.", "The remaining notes are on the crystal's structure and ground state.", "The gap of an oxide of Zn, Cd, In or tetravalent Sn in r²SCAN is often half the real one."], "values": {"net_doping_per_cm3": [1e+18, 1e+19, 1e+20, 1e+21], "seebeck_coefficient_microvolt_per_K": {"300 K": [615, 418, 228, 88], "600 K": [729, 531, 336, 168], "900 K": [799, 601, 404, 221]}, "seebeck_coefficient_with_scattering_by_density_of_states_microvolt_per_K": {"300 K": [554, 358, 174, 35], "600 K": [651, 453, 259, 91], "900 K": [715, 517, 321, 145]}, "conductivity_over_relaxation_time_1e18_per_ohm_m_s": {"300 K": [0.024, 0.24, 2.4, 23], "600 K": [0.023, 0.23, 2.2, 21], "900 K": [0.021, 0.21, 2.1, 20]}, "fermi_level_below_the_valence_band_top_eV": {"300 K": [-0.12, -0.06, 0.01, 0.13], "600 K": [-0.3, -0.18, -0.06, 0.1], "900 K": [-0.51, -0.33, -0.15, 0.06]}, "conductivity_mass_in_electron_masses": {"300 K": [1.2, 1.2, 1.2, 1.2], "600 K": [1.2, 1.2, 1.3, 1.3], "900 K": [1.3, 1.3, 1.3, 1.4]}, "seebeck_mass_in_electron_masses": {"300 K": [2.6, 2.6, 2.6, 3.1], "600 K": [3.1, 3.1, 3.2, 3.6], "900 K": [3.6, 3.6, 3.6, 3.8]}, "highest_power_factor_over_relaxation_time_1e10_W_per_m_K2_s": {"300 K": 18, "600 K": 60, "900 K": 99}, "doping_at_that_power_factor_per_cm3": {"300 K": 1e+21, "600 K": 1e+21, "900 K": 1e+21}, "seebeck_coefficient_at_that_power_factor_microvolt_per_K": {"300 K": 88, "600 K": 168, "900 K": 221}, "with_a_coefficient_of_at_least_100_microvolt_per_K": {"highest_power_factor_over_relaxation_time_1e10_W_per_m_K2_s": {"300 K": 17}, "doping_at_that_power_factor_per_cm3": {"300 K": 7e+20}, "seebeck_coefficient_at_that_power_factor_microvolt_per_K": {"300 K": 101}}, "gap_of_these_bands_eV": 3.15}, "structure": {"cell": {"a": 5.314}, "sites": [["Cd", "4a", 0, 0, 0], ["O", "8c", 0.4193, 0.4193, 0.4193]], "relaxed_in": "r²SCAN", "starting_structure": "a calculated one from the Materials Project"}, "ground_state": {"method": "r²SCAN", "program": "dft", "energy_above_hull_meV_per_atom": 177, "magnetic_order": "none"}, "notes_on_the_results": {"notes": ["The bands are r²SCAN's, corrected by a fit to HSE06's own levels at 36 k-points. Near the edges the fit misses a point that is left out of it by about 1 meV, on average.", "The bands have a gap of 3.15 eV, against a gap of 1.90 eV in r²SCAN with spin–orbit coupling.", "Within 0.3 eV of their top, the valence bands have maxima at Γ (one valley, shared by 2 bands), at Γ (one valley, 0.17 eV lower), at X (3 valleys, 0.18 eV lower) and at Γ (one valley, shared by 2 bands, 0.21 eV lower). Valleys with a barrier of under 15 meV between them count as one.", "The highest power factor is sought among the dopings of 10¹⁷ to 10²¹ per cm³ that give the coefficient the carriers' own sign, and leave the Fermi level within 0.5 eV of the gap. At 300, 600 and 900 K it is still rising at one of those limits. At 300 K its coefficient is under 100 μV/K in size, so the carriers' own conduction of heat would leave a poor thermoelectric."]}, "run_times": {"this_property": ["r²SCAN+SOC single point with band energies, 3 runs (12 atoms, 54 k-points): from 7 s (bands at 22 k-points) to 13 s (bands at 65 k-points) on 16 vCPUs (Intel Xeon), summing to 31 s.", "r²SCAN+SOC single point with band energies (12 atoms, 54 k-points, bands at 6 k-points): 15 s on 4 vCPUs (Intel Xeon).", "Gaussian-process model of a hybrid's correction to the bands, 3 runs: 1 s each on 4 vCPUs (AMD EPYC), summing to 3 s.", "HSE06+SOC single point with band energies, 2 runs (12 atoms, 32 k-points, light settings): 2.1 min (bands at 12 k-points) and 2.5 min (bands at 18 k-points) on 16 vCPUs (Intel Xeon).", "BoltzTraP2, band interpolation and Boltzmann transport (12 atoms, 7 bands, 82 irreducible k-points): 6 s on 4 vCPUs (AMD EPYC).", "BoltzTraP2, band interpolation and search for valleys (12 atoms, 7 bands, 82 irreducible k-points): 2 s on 4 vCPUs (AMD EPYC).", "Together these used 84 vCPU-minutes."]}}